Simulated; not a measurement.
{"series": "Loss of Me from MMe3 as a radical, in the gas", "what_changes": "the central atom, M", "about": "These values are gathered from the members' own records, and the series may have further members that aren't given here. A pair of members is compared in the methods that have both. The methods disagree on it if two put it in opposite orders, each by more than any stated margin, and it's otherwise too close to tell if one is within that margin. Signs are counted likewise. A percentage is null where the mean size is within the margin. Agreement between methods doesn't show that they're right.", "quantities": [{"quantity": "the reaction's enthalpy at 298 K, in kJ/mol", "methods_and_checks": [{"for": ["ScMe3", "YMe3", "LaMe3", "LuMe3", "TiMe3", "ZrMe3", "HfMe3", "TaMe3"], "about": "Single points, in Gaussian bases, on PBE0-D3(BJ) structures, with shared vibrational and spin–orbit terms. CCSD(T) is in a triple-zeta basis, with MP2's correction to quadruple zeta. A member may never have been made. The check that follows covers only the members that are marked as within it. On 30 measured transition metals' bond enthalpies (nearly all to F, Cl or methyl, and none of them to Zr or Hf), ωB97M-V is off by a mean of 18 kJ/mol (4.8%), and passes the marks that were set beforehand."}, {"for": ["BMe3", "AlMe3", "GaMe3", "InMe3", "SiMe3", "GeMe3", "SnMe3", "PMe3", "AsMe3", "SbMe3", "BiMe3"], "about": "Single points, in Gaussian bases, on PBE0-D3(BJ) structures, with shared vibrational and spin–orbit terms. CCSD(T) is in a triple-zeta basis, with MP2's correction to quadruple zeta. A member may never have been made. The check that follows covers only the members that are marked as within it. On 36 measured main-group bond enthalpies (nearly all to H, halogens or alkyls, and none of them to Ga or In), ωB97M-V is off by a mean of 10 kJ/mol (3.1%), and passes the marks that were set beforehand."}], "members": [{"member": "ScMe3", "ωB97M-V": 286.1, "PBE0-D3(BJ)": 272.9, "r²SCAN-D4": 261.5, "ωB97M(2)": 281.5, "CCSD(T)": 293.5}, {"member": "YMe3", "ωB97M-V": 280.5, "PBE0-D3(BJ)": 261.7, "r²SCAN-D4": 250.1, "ωB97M(2)": 268.6, "CCSD(T)": 273.3}, {"member": "LaMe3", "ωB97M-V": 269.5, "PBE0-D3(BJ)": 253.3, "r²SCAN-D4": 239.7, "ωB97M(2)": 256.3, "CCSD(T)": 256.0}, {"member": "LuMe3", "ωB97M-V": 282.0, "PBE0-D3(BJ)": 264.6, "r²SCAN-D4": 257.7, "ωB97M(2)": 270.5, "CCSD(T)": 275.5}, {"member": "TiMe3", "note": "It's within the check.", "ωB97M-V": 266.3, "PBE0-D3(BJ)": 260.8, "r²SCAN-D4": 257.3, "ωB97M(2)": 271.3, "CCSD(T)": 277.3}, {"member": "ZrMe3", "note": "In ωB97M-V, ZrMe2 is a mixture of spins (⟨S²⟩ is 0.66, against 0.00 for a pure singlet), and its energy isn't corrected for that. The methods disagree on the spin of ZrMe2: the triplet is lower in PBE0-D3(BJ) and r²SCAN-D4 and ωB97M(2). Every value is for the singlet.", "ωB97M-V": 313.3, "PBE0-D3(BJ)": 310.2, "r²SCAN-D4": 298.4, "ωB97M(2)": 318.1, "CCSD(T)": 309.7}, {"member": "HfMe3", "ωB97M-V": 300.6, "PBE0-D3(BJ)": 307.3, "r²SCAN-D4": 304.3, "ωB97M(2)": 307.6, "CCSD(T)": 288.4}, {"member": "TaMe3", "note": "It's within the check. In ωB97M-V, TaMe3 is a mixture of spins (⟨S²⟩ is 0.35, against 0.00 for a pure singlet), and its energy isn't corrected for that. The methods disagree on the spin of TaMe3: the triplet is lower in PBE0-D3(BJ). Every value is for the singlet. The methods disagree on the spin of TaMe2: the quartet is lower in PBE0-D3(BJ). Every value is for the doublet.", "ωB97M-V": 308.8, "PBE0-D3(BJ)": 309.3, "r²SCAN-D4": 298.0, "ωB97M(2)": 313.6, "CCSD(T)": 306.2}, {"member": "BMe3", "ωB97M-V": 439.2, "PBE0-D3(BJ)": 420.7, "r²SCAN-D4": 399.6, "ωB97M(2)": 437.4, "CCSD(T)": 428.7}, {"member": "AlMe3", "ωB97M-V": 356.5, "PBE0-D3(BJ)": 332.0, "r²SCAN-D4": 319.8, "ωB97M(2)": 351.7, "CCSD(T)": 344.5}, {"member": "GaMe3", "ωB97M-V": 317.3, "PBE0-D3(BJ)": 307.4, "r²SCAN-D4": 292.7, "ωB97M(2)": 321.5, "CCSD(T)": 319.2}, {"member": "InMe3", "ωB97M-V": 269.9, "PBE0-D3(BJ)": 256.8, "r²SCAN-D4": 239.1, "ωB97M(2)": 270.3, "CCSD(T)": 265.6}, {"member": "SiMe3", "note": "It's within the check.", "ωB97M-V": 256.9, "PBE0-D3(BJ)": 281.7, "r²SCAN-D4": 278.5, "ωB97M(2)": 264.6, "CCSD(T)": 260.0}, {"member": "GeMe3", "note": "It's within the check. In PBE0-D3(BJ), GeMe2 keeps 1 stray imaginary mode, of up to 72i cm⁻¹, which pushing the atoms that way didn't remove.", "ωB97M-V": 201.5, "PBE0-D3(BJ)": 212.0, "r²SCAN-D4": 205.4, "ωB97M(2)": 208.2, "CCSD(T)": 199.9}, {"member": "SnMe3", "note": "It's within the check.", "ωB97M-V": 168.3, "PBE0-D3(BJ)": 170.1, "r²SCAN-D4": 162.2, "ωB97M(2)": 169.5, "CCSD(T)": 159.8}, {"member": "PMe3", "note": "It's within the check.", "ωB97M-V": 313.6, "PBE0-D3(BJ)": 300.7, "r²SCAN-D4": 281.7, "ωB97M(2)": 315.4, "CCSD(T)": 305.5}, {"member": "AsMe3", "note": "It's within the check.", "ωB97M-V": 271.2, "PBE0-D3(BJ)": 266.8, "r²SCAN-D4": 250.1, "ωB97M(2)": 279.4, "CCSD(T)": 271.3}, {"member": "SbMe3", "note": "It's within the check.", "ωB97M-V": 249.1, "PBE0-D3(BJ)": 244.5, "r²SCAN-D4": 228.2, "ωB97M(2)": 255.4, "CCSD(T)": 248.5}, {"member": "BiMe3", "ωB97M-V": 213.4, "PBE0-D3(BJ)": 211.0, "r²SCAN-D4": 195.4, "ωB97M(2)": 219.3, "CCSD(T)": 214.6}], "agreement": {"margin": 4.0, "all methods": {"on_each_member's_sign": {"agree": 19, "disagree": 0}, "on_each_pair's_order": {"agree": 135, "disagree": 20, "too_close_to_tell": 16}}, "PBE0-D3(BJ) against ωB97M-V": {"on_each_member's_sign": {"agree": 19, "disagree": 0}, "on_each_pair's_order": {"agree": 143, "disagree": 10, "too_close_to_tell": 18}, "mean_difference": -6.33, "mean_absolute_difference_as_percent_of_the_mean_size": 3.9, "mean_absolute_difference_in_changes_between_members_as_percent_of_their_mean_size": 21.3}, "r²SCAN-D4 against ωB97M-V": {"on_each_member's_sign": {"agree": 19, "disagree": 0}, "on_each_pair's_order": {"agree": 141, "disagree": 16, "too_close_to_tell": 14}, "mean_difference": -18.1, "mean_absolute_difference_as_percent_of_the_mean_size": 7.5, "mean_absolute_difference_in_changes_between_members_as_percent_of_their_mean_size": 27.9}, "ωB97M(2) against ωB97M-V": {"on_each_member's_sign": {"agree": 19, "disagree": 0}, "on_each_pair's_order": {"agree": 151, "disagree": 3, "too_close_to_tell": 17}, "mean_difference": 0.853, "mean_absolute_difference_as_percent_of_the_mean_size": 2.1, "mean_absolute_difference_in_changes_between_members_as_percent_of_their_mean_size": 12.2}, "CCSD(T) against ωB97M-V": {"on_each_member's_sign": {"agree": 19, "disagree": 0}, "on_each_pair's_order": {"agree": 154, "disagree": 2, "too_close_to_tell": 15}, "mean_difference": -3.5, "mean_absolute_difference_as_percent_of_the_mean_size": 2.2, "mean_absolute_difference_in_changes_between_members_as_percent_of_their_mean_size": 12.5}}}, {"quantity": "the length of the bond that breaks, in Å", "methods_and_checks": ["Relaxed in PBE0-D3(BJ), in the DFT code. On 33 measured gas-phase bond lengths, PBE0-D3(BJ) is off by a mean of 0.009 Å (0.5%), and passes the marks that were set beforehand."], "members": [{"member": "ScMe3", "PBE0-D3(BJ)": 2.185}, {"member": "YMe3", "PBE0-D3(BJ)": 2.338}, {"member": "LaMe3", "PBE0-D3(BJ)": 2.46}, {"member": "LuMe3", "PBE0-D3(BJ)": 2.293}, {"member": "TiMe3", "PBE0-D3(BJ)": 2.082}, {"member": "ZrMe3", "PBE0-D3(BJ)": 2.205}, {"member": "HfMe3", "PBE0-D3(BJ)": 2.186}, {"member": "TaMe3", "PBE0-D3(BJ)": 2.116}, {"member": "BMe3", "PBE0-D3(BJ)": 1.568}, {"member": "AlMe3", "PBE0-D3(BJ)": 1.958}, {"member": "GaMe3", "PBE0-D3(BJ)": 1.965}, {"member": "InMe3", "PBE0-D3(BJ)": 2.166}, {"member": "SiMe3", "PBE0-D3(BJ)": 1.879}, {"member": "GeMe3", "PBE0-D3(BJ)": 1.962}, {"member": "SnMe3", "PBE0-D3(BJ)": 2.165}, {"member": "PMe3", "PBE0-D3(BJ)": 1.839}, {"member": "AsMe3", "PBE0-D3(BJ)": 1.963}, {"member": "SbMe3", "PBE0-D3(BJ)": 2.156}, {"member": "BiMe3", "PBE0-D3(BJ)": 2.251}]}]}